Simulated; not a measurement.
{"formula": "Ti2CrNi", "space_group": "P4/mmm", "property": "relaxed structure and formation energy", "method": {"name": "r²SCAN", "program": "dft", "known_error": "On magnetic metals in our tests, it missed measured formation enthalpies by 0.08 eV per atom and volumes by 2% on average. Its competing phases and elements may have used any of our builds. Put on one zero, their energies agreed within 0.13 meV per atom in nine of ten, but about one magnetic run in fifty ended in another state."}, "notes": ["A learned potential took the relaxation's first steps, and DFT finished it. No distortion of lower symmetry was looked for, except any that an order of spins or orbitals brings, so the crystal may be unstable against one.", "The hull is built from a list of measured and predicted phases of these elements, in the same method. Most of those were relaxed by a learned potential and then loosely by DFT, which in a few left the potential's cell as it was.", "In our tests the cohesive energies of 22 transition metals missed by 0.4 eV per atom on average, and a compound carries its elements' errors in proportion.", "The states at the Fermi level are averaged over about 0.1 eV.", "r²SCAN puts the magnetic metals Cr, Fe and Co too low in energy beside many of their compounds, so one that has been made can seem unstable, most of all where that element is among its competing phases. In our tests, the formation energies of CoSb, Co₂P, Zr₂Co, HfCo₂, FeGe, FeSi and Cr₃Si lay about 0.1 to 0.2 eV per atom above measured ones, but those of Pt's alloys with Cr or Fe (CrPt₃, FePt, FePt₃ and Fe₃Pt) lay about as far below.", "r²SCAN can give a metal moments that are too large, or that the real one lacks, and can choose the wrong order."], "structure": {"cell": {"a": 3.024, "c": 6}, "sites": [["Ti", "2g", 0, 0, 0.2491], ["Cr", "1c", 0.5, 0.5, 0], ["Ni", "1d", 0.5, 0.5, 0.5]], "relaxed_in": "r²SCAN", "before_relaxation": {"source": "a calculated one from the Alexandria database", "space_group": "P4/mmm", "cell": {"a": 3.023, "c": 6}, "sites": [["Ti", "2g", 0, 0, 0.2417], ["Cr", "1c", 0.5, 0.5, 0], ["Ni", "1d", 0.5, 0.5, 0.5]]}}, "values": {"formation_energy_eV_per_atom": -0.174, "energy_above_hull_meV_per_atom": 36, "cohesive_energy_eV_per_atom": 4.55, "band_gap_eV": 0.0, "states_at_fermi_level_per_eV_per_atom": 0.85, "unenhanced_sommerfeld_coefficient_mJ_per_K2_per_mol_of_atoms": 1.99, "density_g_per_cm3": 6.25, "volume_Å3_per_atom": 13.72, "magnetic_order": "ferromagnetic", "kind_of_order_is_decided_in_this_method": true, "net_moment_μB_per_formula_unit": 0.59, "dimensions_of_bonding": 3, "is_polar": false, "nearest_neighbours_Å": {"Ti–Cr": 2.61, "Ti–Ni": 2.62}, "neighbours": {"Ti": "4 Cr at 2.61 Å, 4 Ni at 2.62 Å and 6 Ti (1 at 2.99, 1 at 3.01 and 4 at 3.02 Å)", "Cr": "8 Ti at 2.61 Å, 2 Ni at 3.00 Å and 4 Cr at 3.02 Å", "Ni": "8 Ti at 2.62 Å, 2 Cr at 3.00 Å and 4 Ni at 3.02 Å"}, "lowest_mixture_of_other_formulas": [{"formula": "Ti2Ni", "space_group": "Fd-3m", "share_of_atoms": 0.75, "formation_energy_eV_per_atom": -0.28, "structure_is_from": "the Materials Project"}, {"formula": "Cr", "share_of_atoms": 0.25}], "energy_above_that_mixture_meV_per_atom": 36}, "notes_on_the_results": {"notes": ["The formation energy is relative to ω-Ti (lower in r²SCAN than its usual form), antiferromagnetic bcc Cr and ferromagnetic fcc Ni.", "Another structure of this formula, one built by analogy with a form of Ti₂MnNi, in space group Fm-3m, lies 64 meV per atom above the crystal."]}, "run_times": {"relaxation_and_ground_state": ["The learned potential PET-OMat, first guess at the structure, which DFT may not use (4 atoms): 10 s on 4 vCPUs (AMD EPYC).", "r²SCAN single point, 7 runs (spin-polarised): from 13 s (4 atoms, 192 k-points) to 32 s (8 atoms, 400 k-points, light settings) on 4 vCPUs (AMD EPYC), summing to 2.7 min.", "r²SCAN relaxation, 2 runs (4 atoms, 648 k-points, 6 steps): 13 s and 18 s (spin-polarised) on 4 vCPUs (AMD EPYC).", "r²SCAN relaxation, 5 runs (spin-polarised): from 20 s (8 atoms, 350 k-points, 5 steps) to 1.9 min (16 atoms, 180 k-points, 10 steps) on 16 vCPUs (AMD EPYC), summing to 3.5 min.", "r²SCAN single point, 12 runs (light settings): from 4 s (4 atoms, 810 k-points) to 36 s (8 atoms, 400 k-points, spin-polarised) on 4 vCPUs (AMD EPYC), summing to 2.9 min.", "r²SCAN single point, 4 runs (spin-polarised): from 19 s (16 atoms, 250 k-points, light settings) to 22 s (8 atoms, 1,936 k-points) on 16 vCPUs (AMD EPYC), summing to 84 s.", "r²SCAN single point with band energies (4 atoms, 3,872 k-points, bands at 337 k-points, spin-polarised): 12 s on 16 vCPUs (AMD EPYC).", "Together these used 1.8 vCPU-hours."]}}